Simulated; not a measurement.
{"formula": "Sc2PTe", "space_group": "R-3m", "property": "plasma frequency and Fermi velocity", "method": {"name": "r²SCAN", "program": "The DFT code and BoltzTraP2 26.3.1", "known_error": "In our tests on 28 metals, its plasma frequencies missed the measured ones by 13% in the median and were mostly too high, most of all in the magnets Fe and FeSn, at 1.7 and 2.6 times the measured."}, "notes": ["BoltzTraP2 interpolated the bands from 266 irreducible k-points. The sums over the Fermi surface are at 300 K, without spin–orbit coupling. The plasma frequency is Drude's, unscreened. All electrons are taken to have one mean free path λ, which isn't calculated. Correlations that make electrons heavier are left out."], "caution": "The crystal's structure or ground state is in some doubt; see the notes after the results.", "values": {"plasma_frequency_eV": 3.71, "rms_fermi_velocity_1e5_m_per_s": 5.04, "resistivity_times_mean_free_path_1e-16_ohm_m2": 18.5, "lowest_plasma_frequency_eV": 2.16, "highest_plasma_frequency_eV": 4.28, "resistivity_times_mean_free_path_along_best_axis_1e-16_ohm_m2": 14.0, "resistivity_times_mean_free_path_along_worst_axis_1e-16_ohm_m2": 52.5}, "structure": {"cell": {"a": 3.902, "c": 19.936}, "sites": [["Sc", "6c", 0, 0, 0.2646], ["P", "3a", 0, 0, 0], ["Te", "3b", 0, 0, 0.5]], "relaxed_in": "r²SCAN", "starting_structure": "a calculated one from the Alexandria database"}, "ground_state": {"method": "r²SCAN", "program": "dft", "energy_above_hull_meV_per_atom": 36, "magnetic_order": "none"}, "notes_on_the_results": {"notes": ["The plasma frequency is 4.28 eV in the ab plane and 2.16 along c, with a root mean square of 3.71. On their own k-mesh, these sums have 0.45 states per eV and atom at the Fermi level.", "The resistivity times λ is 14.0 × 10⁻¹⁶ Ω m² in the ab plane and 52.5 along c, with a harmonic mean of 18.5.", "The remaining notes are on the crystal's structure and ground state.", "The crystal lies 36 meV per atom above another structure of this formula, one built by analogy with a form of Sc₂CTe, in space group P6_3/mmc."]}, "run_times": {"this_property": ["r²SCAN single point with band energies, 3 runs (4 atoms, 500 k-points): from 9 s (bands at 98 k-points) to 14 s (bands at 320 k-points) on 4 vCPUs (AMD EPYC), summing to 33 s.", "BoltzTraP2, band interpolation and Boltzmann transport, 2 runs (4 atoms, 3 bands): 4 s (98 irreducible k-points) and 4 s (266 irreducible k-points) on 4 vCPUs (AMD EPYC).", "Together these used 2.7 vCPU-minutes."]}}